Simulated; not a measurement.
{"formula": "CoSb3", "space_group": "Im-3", "property": "sound speeds, the Debye temperature, and rough estimates of the thermal conductivity", "method": {"name": "Christoffel's equation for sound, starting from the crystal as relaxed in revPBE", "program": "dft", "run_in": "revPBE", "by_quantity": ["Debye temperature, longitudinal speed of sound, transverse speed of sound: revPBE, from the elastic constants"], "in_general": "The elastic constants, from strained cells in the ground state's own method, give the speeds and the Debye temperature. Cahill's model gives the conductivity of a glass, and Slack's formula a rough one for the crystal, with no scattering calculated and the anharmonicity guessed from Poisson's ratio. In our test on 51 measured crystals, with r²SCAN's elastic constants, Slack's was typically off by a factor of 2.6, either way. The ground state's own program gives the stresses. Our own scripts fit the elastic constants to them, and apply the published formulas."}, "structure": {"cell": {"a": 9.167}, "sites": [["Co", "8c", 0.25, 0.25, 0.25], ["Sb", "24g", 0, 0.1591, 0.3339]], "relaxed_in": "revPBE", "starting_structure": "a measured one from the Crystallography Open Database"}, "values": {"longitudinal_sound_speed_of_a_polycrystal_in_km/s": 4.6, "shear_sound_speed_of_a_polycrystal_in_km/s": 2.77, "Debye_mean_of_the_sound_speeds_in_km/s": 3.05, "highest_sound_speed_in_any_direction_in_km/s": 4.86, "lowest_sound_speed_in_any_direction_in_km/s": 2.57, "acoustic_impedance_of_a_polycrystal_in_MRayl": 33.6, "Debye_temperature_from_the_elastic_constants_in_K": 314, "least_lattice_thermal_conductivity_at_300_K_by_Cahill's_model_in_W/(m_K)": 0.63, "lattice_thermal_conductivity_at_300_K_by_Slack's_formula_in_W/(m_K)": 8.9}, "notes_on_the_results": {"notes": ["Sound, from the elastic constants by the DFT code's revPBE: in a polycrystal 4.60 km/s lengthwise and 2.77 in shear, from a bulk modulus of 80.1 GPa, a shear modulus of 55.9 GPa and a density of 7.32 g/cm³. Its acoustic impedance is 33.6 MRayl.", "The three waves' speeds in km/s are 4.86, 2.57 and 2.57 along a. Over all directions they range from 2.57 to 4.86.", "Debye temperature: 314 K, from a mean speed of 3.05 km/s, which is over the single crystal's directions and weights the slowest waves most.", "Cahill's model gives 0.63 W/(m K) at 300 K for the conductivity that its lattice would have as a glass, which is roughly the least that it could have.", "Slack's formula gives 8.9 W/(m K) at 300 K, for 16 atoms in the primitive cell and a Grüneisen parameter of 1.35, which is only guessed from Poisson's ratio, 0.22. No scattering of phonons was calculated."]}, "run_times": {"this_calculation": ["revPBE relaxation in a fixed cell for the elastic constants, 2 runs (16 atoms, 9×9×9 k-mesh, 4 steps): 2.5 to 3.7 min each on 16 vCPUs."]}}